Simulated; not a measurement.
{"series": "Ions by the loss of nPr from Si(nPr)Fₙ, in the gas", "what_changes": "the number of F ligands, n", "about": "These values are gathered from the members' own records, and the series may have further members that aren't given here. A pair of members is compared in the methods that have both. The methods disagree on it if two put it in opposite orders, each by more than any stated margin, and it's otherwise too close to tell if one is within that margin. Signs are counted likewise. A percentage is null where the mean size is within the margin. Agreement between methods doesn't show that they're right.", "quantities": [{"quantity": "the threshold at 0 K of dissociative attachment, with the electron on what is lost, in eV", "methods_and_checks": ["A threshold is the least energy that an electron has to bring for the parts at rest, with no barrier or resonance calculated, and a negative one means that the step gives out energy. Single points in PySCF, in a triple-zeta basis with diffuse functions (quadruple zeta for CCSD(T)), on ωB97X-D3(BJ) structures, with a shared spin–orbit shift and, unless the value is vertical, zero-point energy. A member may never have been made. Each ion has the lowest form that any start reached. Other isomers weren't searched for, and may lie lower. Thresholds of attachment aren't checked against measurements."], "members": [{"member": "e⁻ + Si(nPr) → Si + nPr⁻", "ωB97M-V": 2.94, "PBE0-D3(BJ)": 2.99, "r²SCAN-D4": 2.86, "B2GP-PLYP-D3(BJ)": 2.91, "CCSD(T)": 2.83}, {"member": "e⁻ + Si(nPr)F2 → SiF2 + nPr⁻", "ωB97M-V": 1.54, "PBE0-D3(BJ)": 1.95, "r²SCAN-D4": 1.97, "B2GP-PLYP-D3(BJ)": 1.78, "CCSD(T)": 1.63}, {"member": "e⁻ + Si(nPr)F3 → SiF3 + nPr⁻", "ωB97M-V": 4.34, "PBE0-D3(BJ)": 4.22, "r²SCAN-D4": 4.07, "B2GP-PLYP-D3(BJ)": 4.26, "CCSD(T)": 4.25}], "agreement": {"margin": 0.05, "all methods": {"on_each_member's_sign": {"agree": 3, "disagree": 0}, "on_each_pair's_order": {"agree": 3, "disagree": 0}}, "PBE0-D3(BJ) against ωB97M-V": {"on_each_member's_sign": {"agree": 3, "disagree": 0}, "on_each_pair's_order": {"agree": 3, "disagree": 0}, "mean_difference": 0.113, "mean_absolute_difference_as_percent_of_the_mean_size": 6.6, "mean_absolute_difference_in_changes_between_members_as_percent_of_their_mean_size": 18.9}, "r²SCAN-D4 against ωB97M-V": {"on_each_member's_sign": {"agree": 3, "disagree": 0}, "on_each_pair's_order": {"agree": 3, "disagree": 0}, "mean_difference": 0.0267, "mean_absolute_difference_as_percent_of_the_mean_size": 8.8, "mean_absolute_difference_in_changes_between_members_as_percent_of_their_mean_size": 25.0}, "B2GP-PLYP-D3(BJ) against ωB97M-V": {"on_each_member's_sign": {"agree": 3, "disagree": 0}, "on_each_pair's_order": {"agree": 3, "disagree": 0}, "mean_difference": 0.0433, "mean_absolute_difference_as_percent_of_the_mean_size": 4.0, "mean_absolute_difference_in_changes_between_members_as_percent_of_their_mean_size": 11.4}, "CCSD(T) against ωB97M-V": {"on_each_member's_sign": {"agree": 3, "disagree": 0}, "on_each_pair's_order": {"agree": 3, "disagree": 0}, "mean_difference": -0.0367, "mean_absolute_difference_as_percent_of_the_mean_size": 3.3, "mean_absolute_difference_in_changes_between_members_as_percent_of_their_mean_size": 7.1}}}, {"quantity": "the threshold at 0 K of dissociative ionisation, in eV", "methods_and_checks": ["A threshold is the least energy that an electron has to bring for the parts at rest, with no barrier or resonance calculated, and a negative one means that the step gives out energy. Single points in PySCF, in a triple-zeta basis with diffuse functions (quadruple zeta for CCSD(T)), on ωB97X-D3(BJ) structures, with a shared spin–orbit shift and, unless the value is vertical, zero-point energy. A member may never have been made. Each ion has the lowest form that any start reached. Other isomers weren't searched for, and may lie lower. The check that follows covers only the members that are marked as within it. On 16 measured thresholds of dissociative ionisation (of halomethanes, three hydrides and three carbonyls), ωB97M-V is off by a mean of 0.25 eV (2.1%), which passes the limit of 3% that was set beforehand, as do its trends."], "members": [{"member": "e⁻ + Si(nPr) → Si⁺ + nPr + 2 e⁻", "ωB97M-V": 10.76, "PBE0-D3(BJ)": 11.0, "r²SCAN-D4": 10.95, "B2GP-PLYP-D3(BJ)": 10.77, "CCSD(T)": 10.92}, {"member": "e⁻ + Si(nPr)F2 → SiF2⁺ + nPr + 2 e⁻", "ωB97M-V": 12.26, "PBE0-D3(BJ)": 12.38, "r²SCAN-D4": 12.2, "B2GP-PLYP-D3(BJ)": 12.28, "CCSD(T)": 12.38}, {"member": "e⁻ + Si(nPr)F3 → SiF3⁺ + nPr + 2 e⁻", "ωB97M-V": 13.27, "PBE0-D3(BJ)": 13.27, "r²SCAN-D4": 13.11, "B2GP-PLYP-D3(BJ)": 13.23, "CCSD(T)": 13.3}], "agreement": {"margin": 0.05, "all methods": {"on_each_member's_sign": {"agree": 3, "disagree": 0}, "on_each_pair's_order": {"agree": 3, "disagree": 0}}, "PBE0-D3(BJ) against ωB97M-V": {"on_each_member's_sign": {"agree": 3, "disagree": 0}, "on_each_pair's_order": {"agree": 3, "disagree": 0}, "mean_difference": 0.12, "mean_absolute_difference_as_percent_of_the_mean_size": 1.0, "mean_absolute_difference_in_changes_between_members_as_percent_of_their_mean_size": 9.6}, "r²SCAN-D4 against ωB97M-V": {"on_each_member's_sign": {"agree": 3, "disagree": 0}, "on_each_pair's_order": {"agree": 3, "disagree": 0}, "mean_difference": -0.01, "mean_absolute_difference_as_percent_of_the_mean_size": 1.1, "mean_absolute_difference_in_changes_between_members_as_percent_of_their_mean_size": 13.9}, "B2GP-PLYP-D3(BJ) against ωB97M-V": {"on_each_member's_sign": {"agree": 3, "disagree": 0}, "on_each_pair's_order": {"agree": 3, "disagree": 0}, "mean_difference": -0.00333, "mean_absolute_difference_as_percent_of_the_mean_size": 0.2, "mean_absolute_difference_in_changes_between_members_as_percent_of_their_mean_size": 2.4}, "CCSD(T) against ωB97M-V": {"on_each_member's_sign": {"agree": 3, "disagree": 0}, "on_each_pair's_order": {"agree": 3, "disagree": 0}, "mean_difference": 0.103, "mean_absolute_difference_as_percent_of_the_mean_size": 0.9, "mean_absolute_difference_in_changes_between_members_as_percent_of_their_mean_size": 5.2}}}, {"quantity": "the threshold at 0 K of dissociative attachment, with the electron on what remains, in eV", "methods_and_checks": ["A threshold is the least energy that an electron has to bring for the parts at rest, with no barrier or resonance calculated, and a negative one means that the step gives out energy. Single points in PySCF, in a triple-zeta basis with diffuse functions (quadruple zeta for CCSD(T)), on ωB97X-D3(BJ) structures, with a shared spin–orbit shift and, unless the value is vertical, zero-point energy. A member may never have been made. Each ion has the lowest form that any start reached. Other isomers weren't searched for, and may lie lower. Thresholds of attachment aren't checked against measurements."], "members": [{"member": "e⁻ + Si(nPr) → Si⁻ + nPr", "ωB97M-V": 1.58, "PBE0-D3(BJ)": 1.36, "r²SCAN-D4": 1.13, "B2GP-PLYP-D3(BJ)": 1.52, "CCSD(T)": 1.41}, {"member": "e⁻ + Si(nPr)F2 → SiF2⁻ + nPr", "ωB97M-V": 1.26, "PBE0-D3(BJ)": 1.31, "r²SCAN-D4": 1.26, "B2GP-PLYP-D3(BJ)": 1.37, "CCSD(T)": 1.36}, {"member": "e⁻ + Si(nPr)F3 → SiF3⁻ + nPr", "ωB97M-V": 1.72, "PBE0-D3(BJ)": 1.75, "r²SCAN-D4": 1.7, "B2GP-PLYP-D3(BJ)": 1.81, "CCSD(T)": 1.84}], "agreement": {"margin": 0.05, "all methods": {"on_each_member's_sign": {"agree": 3, "disagree": 0}, "on_each_pair's_order": {"agree": 2, "disagree": 1}}, "PBE0-D3(BJ) against ωB97M-V": {"on_each_member's_sign": {"agree": 3, "disagree": 0}, "on_each_pair's_order": {"agree": 2, "disagree": 0, "too_close_to_tell": 1}, "mean_difference": -0.0467, "mean_absolute_difference_as_percent_of_the_mean_size": 6.6, "mean_absolute_difference_in_changes_between_members_as_percent_of_their_mean_size": 58.7}, "r²SCAN-D4 against ωB97M-V": {"on_each_member's_sign": {"agree": 3, "disagree": 0}, "on_each_pair's_order": {"agree": 2, "disagree": 1}, "mean_difference": -0.157, "mean_absolute_difference_as_percent_of_the_mean_size": 10.3, "mean_absolute_difference_in_changes_between_members_as_percent_of_their_mean_size": 97.8}, "B2GP-PLYP-D3(BJ) against ωB97M-V": {"on_each_member's_sign": {"agree": 3, "disagree": 0}, "on_each_pair's_order": {"agree": 3, "disagree": 0}, "mean_difference": 0.0467, "mean_absolute_difference_as_percent_of_the_mean_size": 5.7, "mean_absolute_difference_in_changes_between_members_as_percent_of_their_mean_size": 37.0}, "CCSD(T) against ωB97M-V": {"on_each_member's_sign": {"agree": 3, "disagree": 0}, "on_each_pair's_order": {"agree": 2, "disagree": 0, "too_close_to_tell": 1}, "mean_difference": 0.0167, "mean_absolute_difference_as_percent_of_the_mean_size": 8.6, "mean_absolute_difference_in_changes_between_members_as_percent_of_their_mean_size": 63.0}}}]}